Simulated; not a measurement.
{"formula": "C14H9BrN2", "space_group": "P2_1", "property": "band gap under pressure", "method": {"name": "r²SCAN+rVV10, from cells of slightly less and more volume with the shape and atoms relaxed, at 0 K", "program": "dft", "known_error": "In our tests of r²SCAN on nine mostly stiff crystals without moments, the gap's dE/d ln V was on average 1.0 eV from the measured one and its dE/dP 7 meV per GPa, though a soft crystal's error per GPa can be many times that."}, "notes": ["Its molecules, chains or layers are only weakly bound to one another, so the modulus, and any slope per GPa, is rough.", "The remaining notes are on the crystal's structure and ground state.", "In a crystal of molecules, the gap in r²SCAN+rVV10 was typically 35 to 45% narrower than by G₀W₀ in our tests."], "structure": {"cell": {"a": 9.373, "b": 4.894, "c": 12.175, "beta": 105.65}, "sites": [["C", "2a", 0.0299, 0, 0.3806], ["C", "2a", 0.0422, 0.2519, 0.8224], ["C", "2a", 0.0864, 0.1164, 0.9284], ["C", "2a", 0.1007, 0.0722, 0.2944], ["C", "2a", 0.1104, 0.1791, 0.7353], ["C", "2a", 0.1933, 0.9176, 0.9472], ["C", "2a", 0.216, 0.2855, 0.3137], ["C", "2a", 0.2192, 0.9723, 0.7549], ["C", "2a", 0.2569, 0.4379, 0.415], ["C", "2a", 0.2587, 0.8477, 0.8597], ["C", "2a", 0.2876, 0.3397, 0.2288], ["C", "2a", 0.3654, 0.6387, 0.4299], ["C", "2a", 0.395, 0.541, 0.244], ["C", "2a", 0.4346, 0.692, 0.3445], ["H", "2a", 0.0353, 0.1699, 0.9954], ["H", "2a", 0.0593, 0.1021, 0.463], ["H", "2a", 0.2045, 0.4022, 0.483], ["H", "2a", 0.2263, 0.8135, 0.0288], ["H", "2a", 0.2579, 0.2213, 0.1509], ["H", "2a", 0.27, 0.9199, 0.6877], ["H", "2a", 0.396, 0.7559, 0.5084], ["H", "2a", 0.4492, 0.5785, 0.1771], ["H", "2a", 0.4818, 0.3503, 0.6442], ["N", "2a", 0.0632, 0.9479, 0.1943], ["N", "2a", 0.0723, 0.3106, 0.6333], ["Br", "2a", 0.406, 0.5714, 0.8921]], "relaxed_in": "r²SCAN+rVV10", "starting_structure": "a measured one from the Crystallography Open Database"}, "values": {"gap_slope_with_pressure_meV_per_GPa": -98.9, "gap_slope_with_log_volume_eV": 1.28, "least_direct_gap_slope_with_log_volume_eV": 1.01, "hydrostatic_bulk_modulus_GPa": 12.9}, "ground_state": {"method": "r²SCAN+rVV10", "program": "dft", "energy_above_hull_meV_per_atom": 266, "band_gap_eV": 2.59, "magnetic_order": "none"}, "notes_on_the_results": {"notes": ["With 2% less and more volume (steps of 0.02 in ln V), and the shape and atoms relaxed, the pressure changes by +0.29 and −0.23 GPa, which is a bulk modulus of 12.9 GPa. Each 1% of volume changes a by 0.43%, b by 0.17% and c by 0.35%, and the angles too.", "The r²SCAN+rVV10 gap changes by −27 meV when squeezed and by +24 meV when stretched, so dE/d ln V is 1.28 eV and dE/dP is −98.9 meV per GPa.", "The least direct gap changes by −22 meV when squeezed and by +19 meV when stretched, so its dE/d ln V is 1.01 eV and its dE/dP is −78.5 meV per GPa.", "The remaining notes are on the crystal's structure and ground state.", "Its volume ends 6% smaller than in the measured structure from which it began. The calculation leaves out thermal and zero-point expansion."]}, "run_times": {"this_property": ["r²SCAN+rVV10 relaxation in a fixed cell, 9 runs (52 atoms, 72 k-points): from 34 s (2 steps) to 1.9 min (8 steps) on 16 vCPUs (Intel Xeon), summing to 9.9 min.", "r²SCAN+rVV10 single point with band energies, 3 runs (52 atoms, 18 k-points): from 20 s to 26 s (both of those: bands at 40 k-points) on 16 vCPUs (Intel Xeon), summing to 68 s.", "Together these used 2.9 vCPU-hours."]}}